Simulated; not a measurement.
{"formula": "K4Pu3ZrO12", "space_group": "Im-3m", "property": "band gap", "method": {"name": "HSE06, without phonons or spin–orbit coupling", "program": "dft", "known_error": "We have no test on such magnets, and in our tests on four magnetic dioxides of actinides HSE06 missed the measured gap by 0.3 eV on average."}, "notes": ["Spin–orbit coupling, which is left out, splits a partly filled f shell, and may change this gap markedly.", "The remaining notes are on the crystal's structure and ground state.", "A partly filled 5f shell has several states in r²SCAN, and a calculation can end in one that is up to 0.1 eV per atom above the lowest, with another gap and another ranking of the magnetic orders.", "r²SCAN puts the filled 5f levels of plutonium too high and the empty ones too low, so the real gap may be much wider than r²SCAN's, as it was by 1.5 to 2 eV in our tests of three dioxides.", "r²SCAN can choose the wrong magnetic order, or give one to a crystal that really has none."], "caution": "Some of these results are doubtful; see the notes after them.", "values": {"band_gap_eV": 2.41, "gap_type": null, "least_direct_gap_eV": null, "band_gap_with_spin_orbit_eV": null}, "structure": {"cell": {"a": 8.43}, "sites": [["K", "8c", 0.25, 0.25, 0.25], ["Pu", "6b", 0, 0.5, 0.5], ["Zr", "2a", 0, 0, 0], ["O", "12d", 0.25, 0, 0.5], ["O", "12e", 0.2516, 0, 0]], "relaxed_in": "r²SCAN", "starting_structure": "a calculated one from the Alexandria database"}, "ground_state": {"method": "r²SCAN", "program": "dft", "energy_above_hull_meV_per_atom": 32, "band_gap_eV": 0.78, "band_gap_with_spin_orbit_eV": 0.7, "magnetic_order": "antiferromagnetic"}, "notes_on_the_results": {"notes": ["Whether the gap is direct is left open, since the calculated cell, of 40 atoms, is nearly 8 copies of a smaller one, whose bands it folds together.", "HSE06's state is the lower of two that were found with the d or f orbitals filled differently, by 17 meV per atom.", "HSE06 with spin–orbit coupling isn't set up here for magnets. The change that the coupling makes in r²SCAN would leave a gap of 2.33 eV, but what it does to this partly filled shell there needn't hold in HSE06.", "The remaining notes are on the crystal's structure and ground state.", "The ground state's moments on plutonium are the spins alone, without the orbital moments that spin–orbit coupling brings. The real moments on plutonium, and their order, may be quite different, or they may vanish.", "A distortion to a lower symmetry strains the crystal by up to 0.2% and shifts atoms by up to 0.08 Å, which is averaged out in the structure that is given."]}, "run_times": {"this_property": ["HSE06 single point with band energies, 2 runs (40 atoms, 18 k-points, bands at 5 k-points, spin-polarised): 62 to 77 min each on 32 vCPUs (Intel Xeon).", "PBEsol+U single point, 2 runs (40 atoms, 4 k-points, spin-polarised): 47 to 52 s each on 4 vCPUs (Intel Xeon).", "PBEsol+U search for the lowest filling of the orbitals (40 atoms, 4 k-points, spin-polarised, light settings): 9.1 min on 4 vCPUs (Intel Xeon).", "Together these used 75 vCPU-hours."]}}